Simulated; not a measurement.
{"formula": "Be3Al2Si6O18", "space_group": "P6/mcc", "property": "Bader charges", "method": {"name": "r²SCAN, with Bader's analysis of the density", "program": "our DFT code", "known_error": "In our tests on over 100 crystals, our DFT code's and VASP's mean charges of an element differed by 0.01 e in the median, and by about 0.3 e at most, in perchlorates, where our DFT code's match a calculation with all the electrons."}, "notes": ["A Bader charge is not an oxidation state: in a salt it's usually smaller, and in an alloy it also counts how the atoms share the space.", "Our own script averages the atoms' charges, and gives any maximum of the density on a bond between two like atoms of a non-metal or metalloid to those atoms.", "The remaining notes are on the crystal's structure and ground state.", "The gap in r²SCAN is typically 20 to 30% too narrow, by our tests."], "values": {"mean_charges_e": {"Be": 1.77, "Al": 2.61, "Si": 3.36, "O": -1.71}, "mean_basin_volumes_Å3": {"Be": 1.5, "Al": 3.2, "Si": 2.7, "O": 15.6}}, "structure": {"cell": {"a": 9.215, "c": 9.212}, "sites": [["Be", "6f", 0.5, 0, 0.25], ["Al", "4c", "1/3", "2/3", 0.25], ["Si", "12l", 0.1157, 0.3881, 0], ["O", "12l", 0.0738, 0.7633, 0], ["O", "24m", 0.1453, 0.4991, 0.1454]], "relaxed_in": "r²SCAN", "starting_structure": "a measured one from the Crystallography Open Database"}, "ground_state": {"method": "r²SCAN", "program": "our DFT code", "energy_above_hull_meV_per_atom": 0, "magnetic_order": "none"}, "notes_on_the_results": {"notes": ["The basins leave out 9% of the cell, where the density is under 0.001 electrons per bohr³."]}, "run_times": {"this_property": ["Our DFT code, r²SCAN single point with Bader charges (58 atoms, 4×4×4 k-mesh): 37 s on 16 vCPUs (AMD EPYC)."]}}